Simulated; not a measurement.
{"formula": "Ni2PdZn8", "space_group": "C2/m", "property": "optical response and colour of a metal", "method": {"name": "r²SCAN", "program": "dft", "known_error": "In our tests on 21 metals, its reflectance near 633 nm missed the measured one by 4 percentage points in the median, but by 19 to 28 in copper, TiN and AuAl₂, and in an earlier test by 38 in VN."}, "notes": ["The spectrum is that of independent particles, without local fields or spin–orbit coupling. The free electrons' damping isn't calculated, but taken as 0.1 eV. The transitions between bands are smeared by 0.1 eV, and their lifetimes, which would smooth peaks and dips, are left out.", "A reflectance is a flat surface's at normal incidence, and the colour is that of its mirror reflection in daylight. They and ε are means over polarisations. The film is free-standing and has that mean ε, and the sunlight is AM1.5G. The sphere is far smaller than the wavelength, and a value for a range is a mean over photon energy.", "The lowest plasmon is taken as the first energy at which ε₁ rises through zero with an ε₂ under 2, or under 5 if that zero is sharp. The strongest peak of energy loss can lie far higher. Over 8 eV ε₁ often grazes zero, so the plasmon can be many eV wide, and another zero could have counted. Its energy hasn't been tested against measurement."], "values": {"unscreened_plasma_energy_of_free_electrons_eV": 6.2, "least_unscreened_plasma_energy_over_polarisations_eV": 5.4, "polarisation_of_plasmon_and_onset": "in the direction in which the crystal conducts best", "lowest_plasmon_eV": 13.56, "interband_onset_eV": null, "reflectance_percent": {"450 nm": 58, "550 nm": 55, "633 nm": 57, "650 nm": 58}, "permittivity_at_633_nm": {"ε1": -4.3, "ε2": 17}, "interband_ε2": {"0.5 eV": 82, "0.75 eV": 47, "1 eV": 28, "1.25 eV": 20, "1.5 eV": 15, "2 eV": 17, "3 eV": 14, "5 eV": 7.4}, "plasmonic_quality_−ε1/ε2_at_633_nm": 0.25, "colour_CIELAB": {"L*": 79, "a*": 1, "b*": -2, "C*": 2}, "sunlight_absorbed_by_an_opaque_piece_percent": 32, "daylight_through_a_10_nm_film_percent": 24, "width_of_hyperbolic_range_eV": 0.0, "absorption_of_a_small_sphere_in_water_um2_per_um3": {"400 to 700 nm": 16, "700 to 1350 nm": 4.5}, "mean_interband_ε2_from_800_to_2500_nm": 34}, "structure": {"cell": {"a": 13.253, "b": 3.775, "c": 6.077, "beta": 109.59}, "sites": [["Ni", "4i", 0.2725, 0, 0.355], ["Pd", "2a", 0, 0, 0], ["Zn", "4i", 0.1035, 0, 0.4639], ["Zn", "4i", 0.184, 0, 0.911], ["Zn", "4i", 0.3555, 0, 0.7959], ["Zn", "4i", 0.4527, 0, 0.2723]], "relaxed_in": "r²SCAN", "starting_structure": "a calculated one from the Alexandria database"}, "ground_state": {"method": "r²SCAN", "program": "dft", "energy_above_hull_meV_per_atom": 30, "magnetic_order": "none"}, "notes_on_the_results": {"notes": ["The free electrons' plasma energy is 6.20 eV (7.0 at 43° from a, 6.1 along b and 5.4 at 23° from c). The plasmon is given for light polarised in the direction in which the crystal conducts best. With the transitions between bands, the lowest plasmon lies at 13.56 eV, where that polarisation's ε₁ rises through zero and ε₂, with the free electrons' part, is 1.2.", "Up to 8 eV, the mean ε₂ of the transitions between bands has a local peak of 18 at 2.3 eV. For light polarised in the direction in which the crystal conducts best, the ε₂ of the transitions between bands is already over 1 at 0.3 eV, the lowest energy that is looked at, so no onset is given. A clear window, in which it stays under 1 just above the plasmon, is looked for only where the plasmon lies under 5 eV.", "At 633 nm, depending on the polarisation, the reflectance runs from 55 to 58%, a contrast of 4 points by the unrounded values.", "The absorption of a small sphere of it in water has no strong, clear peak between 0.5 and 5 eV, but rises to 70 μm² per μm³ by 5 eV. The sphere's plasmon needs ε₁ near −3.5 and a small ε₂."]}, "run_times": {"this_property": ["r²SCAN single point with independent-particle optics (11 atoms, 432 k-points, 138 bands, k·p interpolation between the k-points): 36 s on 16 vCPUs (AMD EPYC)."]}}